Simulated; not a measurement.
{"formula": "Pb3BrCl5", "space_group": "C2/m", "property": "electric field gradients and quadrupole couplings", "method": {"name": "r²SCAN+rVV10", "program": "dft", "known_error": "In our tests on 74 crystals, 83 quadrupole couplings of various elements lay typically 10% from the measured ones, and within 25% four times in five, though small ones can be far off."}, "notes": ["The gradients are for atoms at rest. Vzz is the tensor's principal value of largest size. A coupling is the size of eQVzz/h, for the isotope's tabulated quadrupole moment Q (Stone, IAEA, INDC(NDS)-0833, 2021). A site's number counts its element's sites in the structure's order.", "Spin–orbit coupling is left out, which can move the gradients at and beside Pb. In our tests it moved some heavy elements' by next to nothing, and Bi's in Bi₂Se₃ by over half.", "We haven't compared a gradient at Pb1, Pb2, Pb3 and Pb4 with measurement, so the known error doesn't cover it.", "The remaining notes are on the crystal's structure and ground state.", "Without spin–orbit coupling, the gap in r²SCAN+rVV10 of a halide of Tl or Pb is typically about 10% too narrow.", "With spin–orbit coupling a gap in r²SCAN+rVV10 is usually too narrow, so it needn't be nearer the real one than the gap without."], "caution": "Some of these results are doubtful; see the notes after them.", "values": {"sites": {"Pb1": {"Vzz_1e21_V_per_m2": -8.7, "asymmetry": 0.84}, "Pb2": {"Vzz_1e21_V_per_m2": 9.81, "asymmetry": 0.39}, "Pb3": {"Vzz_1e21_V_per_m2": 8.25, "asymmetry": 0.48}, "Pb4": {"Vzz_1e21_V_per_m2": -5.44, "asymmetry": 0.95}, "Br": {"Vzz_1e21_V_per_m2": -17.4, "asymmetry": 0.56, "isotope": "79Br", "quadrupole_coupling_size_MHz": 130, "highest_NQR_line_MHz": 68.4}, "Cl1": {"Vzz_1e21_V_per_m2": -7.1, "asymmetry": 0.38, "Vzz_axis": "at 90° to its shortest bond (to Pb)", "isotope": "35Cl", "quadrupole_coupling_size_MHz": 14.0, "highest_NQR_line_MHz": 7.17}, "Cl2": {"Vzz_1e21_V_per_m2": -7.73, "asymmetry": 0.6, "Vzz_axis": "along b", "isotope": "35Cl", "quadrupole_coupling_size_MHz": 15.3, "highest_NQR_line_MHz": 8.08}, "Cl3": {"Vzz_1e21_V_per_m2": -7.48, "asymmetry": 0.72, "Vzz_axis": "along b", "isotope": "35Cl", "quadrupole_coupling_size_MHz": 14.8, "highest_NQR_line_MHz": 8.0}, "Cl4": {"Vzz_1e21_V_per_m2": -8.01, "asymmetry": 0.41, "Vzz_axis": "at 87° to its shortest bond (to Pb)", "isotope": "35Cl", "quadrupole_coupling_size_MHz": 15.8, "highest_NQR_line_MHz": 8.13}}}, "structure": {"cell": {"a": 13.075, "b": 9.422, "c": 10.586, "beta": 112.15}, "sites": [["Pb", "2a", 0, 0, 0], ["Pb", "2c", 0, 0, 0.5], ["Pb", "4i", 0.3304, 0, 0.8294], ["Pb", "4i", 0.3483, 0, 0.3197], ["Br", "4i", 0.116, 0, 0.306], ["Cl", "4g", 0, 0.3055, 0], ["Cl", "4i", 0.2284, 0, 0.0232], ["Cl", "4i", 0.4136, 0, 0.6095], ["Cl", "8j", 0.1586, 0.1965, 0.6786]], "relaxed_in": "r²SCAN+rVV10", "starting_structure": "a calculated one from the Alexandria database"}, "ground_state": {"method": "r²SCAN+rVV10", "program": "dft", "energy_above_hull_meV_per_atom": 88, "magnetic_order": "none"}, "notes_on_the_results": {"notes": ["By Löwdin's projections, Cl2's p orbital along the axis of Vzz holds 1.94 electrons, and the two across it 1.77 each on average; Cl3's p orbital along the axis of Vzz holds 1.94 electrons, and the two across it 1.77 each on average; Cl4's p orbital along the axis of Vzz holds 1.94 electrons, and the two across it 1.77 each on average. These counts move charge from anions to cations, so they compare only between sites with like neighbours, and to about 0.03 electron. In our tests an imbalance of under 0.2 electron followed the gradient poorly.", "Where the asymmetry is near 1, Vzz's sign and axis say little."]}, "run_times": {"this_property": ["r²SCAN+rVV10 single point with electric field gradients (18 atoms, 75 k-points): 16 s on 16 vCPUs (Intel Xeon).", "r²SCAN+rVV10 single point (18 atoms, 75 k-points): 15 s on 16 vCPUs (Intel Xeon).", "Together these used 8.3 vCPU-minutes."]}}